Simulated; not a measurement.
{"formula": "PtSi64", "space_group": "P-43m", "property": "lattice thermal conductivity", "of": {"temperature_K": 300}, "method": {"name": "harmonic phonons by finite displacements in r²SCAN", "program": "Our DFT code for the forces and phonopy 4.13 for the interpolation, with our own scripts for the force constants and sums", "known_error": "In our tests of r²SCAN, 11 of 136 crystals with a measured structure had an imaginary mode, and in 7 crystals whose lowest mode was at 20i to 73i cm⁻¹, VASP's lay within 9 cm⁻¹ of it."}, "notes": ["The values leave out spin–orbit coupling.", "The remaining notes are on the crystal's structure and ground state.", "In an intermetallic compound, boride, carbide or silicide of a transition metal, the gap in r²SCAN can be too wide as well as too narrow."], "caution": "Some of these results are doubtful; see the notes after them.", "structure": {"cell": {"a": 10.911}, "sites": [["Pt", "1a", 0, 0, 0], ["Si", "4e", 0.1305, 0.1305, 0.1305], ["Si", "4e", 0.2537, 0.2537, 0.2537], ["Si", "4e", 0.625, 0.625, 0.625], ["Si", "4e", 0.7499, 0.7499, 0.7499], ["Si", "6f", 0.2517, 0, 0], ["Si", "6g", 0.2501, 0.5, 0.5], ["Si", "12h", 0.2498, 0.5, 0], ["Si", "12i", 0.1254, 0.1254, 0.625], ["Si", "12i", 0.3758, 0.3758, 0.1245]], "relaxed_in": "r²SCAN", "starting_structure": "a calculated one from the Open Quantum Materials Database"}, "values": {"conductivity_W_per_m_K": null}, "ground_state": {"method": "r²SCAN", "program": "our DFT code", "energy_above_hull_meV_per_atom": 43, "magnetic_order": "none"}, "notes_on_the_results": {"notes": ["No conductivity was calculated, since the Boltzmann equation needs every phonon to be real.", "There are imaginary modes at 4 of the 4 wavevectors that were calculated. The lowest calculated mode is 46i cm⁻¹ at Γ. It has 78% of its kinetic energy on Pt and 22% on Si. Pt moves furthest. So the crystal would distort at 0 K, unless zero-point motion prevents it. Heat can make such a structure stable, which harmonic phonons can't show.", "The remaining notes are on the crystal's structure and ground state.", "The ground state's band edges weren't searched for again with spin–orbit coupling, so its gap with that may be too wide."]}, "run_times": {"this_property": ["Our DFT code, r²SCAN single point, 92 runs: from 50 s (65 atoms, 4×4×4 k-mesh) to 9.3 min (130 atoms, 32 k-points) on 16 vCPUs, summing to 6.1 h.", "Our DFT code, r²SCAN DFPT permittivity and Born charges with their ground state (65 atoms, 32 k-points, further k-points of its own for the field's response): 10 min on 16 vCPUs (Intel Xeon).", "phonopy, phonon spectrum and thermal properties from given force constants (65 atoms): 19 s on 4 vCPUs (Intel Xeon).", "phonopy, phonon density of states from given force constants (65 atoms): 3 s on 4 vCPUs (Intel Xeon).", "Together these used 101 vCPU-hours."]}}